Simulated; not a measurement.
{"formula": "SrLaIrO6", "space_group": "P-31c", "property": "a calculation that gave no result", "of": {"calculation": "the electrons' response", "settings": {"functional": "hse06"}}, "method": {"name": "the electrons' response in HSE06, for the crystal as relaxed in r²SCAN", "program": "dft"}, "notes": ["The remaining notes are on the crystal's structure and ground state.", "Without a U, r²SCAN can turn an insulating oxide or halide with moments into a metal.", "The magnetic orders were compared without spin–orbit coupling, which is strong on Ir, and can change which is lowest.", "r²SCAN can give a metal moments that are too large, or that the real one lacks, and can choose the wrong order."], "structure": {"cell": {"a": 5.804, "c": 9.587}, "sites": [["Sr", "2b", 0, 0, 0], ["La", "2c", "1/3", "2/3", 0.25], ["Ir", "2d", "2/3", "1/3", 0.25], ["O", "12i", 0.0625, 0.3958, 0.6387]], "relaxed_in": "r²SCAN", "starting_structure": "a calculated one from the Alexandria database"}, "ground_state": {"method": "r²SCAN", "program": "dft", "energy_above_hull_meV_per_atom": 125, "magnetic_order": "ferromagnetic"}, "notes_on_the_results": {"notes": ["The electrons, or their response, did not reach self-consistency."]}, "run_times": {"this_calculation": ["HSE06 single point (18 atoms, 32 k-points, spin-polarised): 18 min on 16 vCPUs (Intel Xeon).", "HSE06 DFPT permittivity and Born charges with their ground state, stopped by an error, 2 runs (18 atoms, 32 k-points, spin-polarised): 14 to 27 min each on 32 vCPUs (Intel Xeon).", "Together these used 27 vCPU-hours."]}}